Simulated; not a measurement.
{"formula": "C16H13Br4N", "space_group": "P-1", "property": "band gap", "method": {"name": "HSE06, without phonons or spin–orbit coupling, but for the values that name the coupling", "program": "dft", "known_error": ""}, "notes": ["Coordinates of k are in the reciprocal axes of the conventional cell."], "structure": {"cell": {"a": 8.526, "b": 9.502, "c": 11.202, "alpha": 86.84, "beta": 71.37, "gamma": 67.17}, "sites": [["C", "2i", 0.024, 0.299, 0.3671], ["C", "2i", 0.0411, 0.7557, 0.8164], ["C", "2i", 0.0493, 0.6507, 0.729], ["C", "2i", 0.0388, 0.0875, 0.1904], ["C", "2i", 0.1064, 0.1424, 0.3751], ["C", "2i", 0.1126, 0.0376, 0.2868], ["C", "2i", 0.1969, 0.0522, 0.4582], ["C", "2i", 0.231, 0.0887, 0.5631], ["C", "2i", 0.2328, 0.7509, 0.2457], ["C", "2i", 0.2559, 0.897, 0.4158], ["C", "2i", 0.3253, 0.9714, 0.6234], ["C", "2i", 0.3558, 0.7785, 0.4733], ["C", "2i", 0.3541, 0.28, 0.048], ["C", "2i", 0.3902, 0.8181, 0.5769], ["C", "2i", 0.4195, 0.6829, 0.1474], ["C", "2i", 0.4572, 0.7905, 0.0465], ["H", "2i", 0.0187, 0.381, 0.4333], ["H", "2i", 0.0446, 0.009, 0.1212], ["H", "2i", 0.1277, 0.7787, 0.2019], ["H", "2i", 0.1847, 0.2068, 0.5976], ["H", "2i", 0.2122, 0.6689, 0.3156], ["H", "2i", 0.2522, 0.3087, 1.0012], ["H", "2i", 0.3333, 0.3857, 0.0966], ["H", "2i", 0.3302, 0.2021, 0.1203], ["H", "2i", 0.3584, 0.8216, -0.0033], ["H", "2i", 0.4071, 0.6594, 0.4396], ["H", "2i", 0.4328, 0.5771, 0.1028], ["H", "2i", 0.4393, 0.8975, 0.0918], ["H", "2i", 0.4787, 0.3515, 0.8051], ["N", "2i", 0.2013, 0.8901, 0.3136], ["Br", "2i", 0.1282, 0.687, 0.9532], ["Br", "2i", 0.153, 0.4371, 0.7422], ["Br", "2i", 0.3573, 0.0254, 0.772], ["Br", "2i", 0.4685, 0.3423, 0.3471]], "relaxed_in": "r²SCAN+rVV10", "starting_structure": "a measured one from the Crystallography Open Database"}, "values": {"band_gap_eV": 3.39, "gap_type": "indirect", "valence_top_at": "zone-boundary point k = (0.5, 0.5, 0.5)", "conduction_bottom_at": "zone-boundary point k = (0.5, 0, 0.5)", "least_direct_gap_eV": 3.44, "least_direct_gap_at": "zone-boundary point k = (0.5, 0, 0)", "band_gap_with_spin_orbit_eV": 3.39}, "ground_state": {"method": "r²SCAN+rVV10", "program": "dft", "energy_above_hull_meV_per_atom": 194, "band_gap_eV": 2.72, "magnetic_order": "none"}, "notes_on_the_results": {"notes": ["Spin–orbit coupling doesn't change the gap in r²SCAN on this structure, and so is taken not to change HSE06's."]}, "run_times": {"this_property": ["HSE06 single point with band energies (68 atoms, 12 k-points, bands at 8 k-points): 61 s on 32 vCPUs (Intel Xeon).", "r²SCAN single point, 2 runs (68 atoms): 11 s (18 k-points) and 26 s (60 k-points) on 16 vCPUs (AMD EPYC).", "r²SCAN single point with band energies, 3 runs (68 atoms, 18 k-points): from 11 s (bands at 15 k-points) to 80 s (bands at 98 k-points) on 16 vCPUs, summing to 2.3 min.", "r²SCAN+SOC single point with band energies (68 atoms, 18 k-points, with a search for the band edges over many further k-points): 33 s on 16 vCPUs (AMD EPYC).", "Together these used 88 vCPU-minutes.", "Of these, the runs added for a study of the band edges with spin–orbit coupling (methods run: r²SCAN, r²SCAN+SOC) used 55 vCPU-minutes.", "A calculation may also rest on runs that weren't added for it."]}}